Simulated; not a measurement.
{"material": "Pm-3m TbMg(110) on P6₄22 TaSi₂(10-10)", "family": "joints between two conductors", "design": {"substrate": "TaSi2", "film": "TbMg", "fit": 1}, "method": "One abrupt interface between two stoichiometric slabs in vacuum, at 0 K, with the film strained to the substrate. Indices are on the axes of each space group's standard setting. Each crystal was relaxed beforehand in r²SCAN+rVV10 in VASP. The learned potential PET-MAD ranked its faces and endings, and with D3 chose the arrangement, and but for magnetic metals and some other magnets set the film's thinning and inner displacements and each slab's far face, which DFT holds as they are. r²SCAN+rVV10 in our DFT code (PAW, 480 eV, dipole correction) relaxed up to 6 Å on each side of the interface, and the same atoms of each slab alone, for up to three pairs of endings. The values are those of the pair with the highest work of separation less the cost of its two cuts, which is the potential's less what the bare slabs gain in DFT.", "check_against_measurements": {"summary": "The works were compared with published values for 30 pairs. The 6 pairs of solid elements, whose values rest on estimated surface energies, were 0.27 J/m² off (root mean square), but the 24 of a metal on a carbide, nitride or boride, mostly measured as liquid drops and then raised by 28% (the median by which the solid metals' calculated surface energies exceed their liquids' measured surface tensions), were 1.3 J/m² too high on average, and their differences hardly beat predicting none (1.15 against 1.26 J/m²). The work functions of 41 faces, nearly all of elements, were 0.31 eV off, and 0.11 eV too low on average. Works between other compounds, and the distance, are unchecked. About a fifth of the library was added after this comparison: most of its magnets, ordered alloys and semimetals, every crystal of over 24 atoms, and those with Pr, Nd or a noble gas.", "properties": {"work of separation": {"bar": "missed, with an error in a change of 1.18 J/m², against a bar of 0.45 and 1.44 for predicting no change", "least_change_taken_as_resolved": "1.45 J/m²"}, "contact potential": {"bar": "missed, with an error in a change of 0.41 eV, against a bar of 0.30 and 0.82 for predicting no change", "least_change_taken_as_resolved": "0.45 eV"}}}, "known_limit": "Where our DFT code holds a lanthanide's 4f shell in the core, it uses pslibrary's PAW files with an added f projector. That projector was set by agreement with VASP, so a repeat in VASP isn't wholly independent.", "warnings": ["The 4f electrons of Tb are held in the core, as for a trivalent atom, by pslibrary's PAW files with an added f projector that was set by agreement with VASP.", "Nothing tests how far the two crystals would react in time, or whether this interface could be grown. Other faces, endings or oxygen contents can give very different values."], "substrate": {"formula": "TaSi2", "space_group": "P6_422", "lattice_lengths_A": [4.767, 4.767, 6.553], "face": "(10-10)", "cells_in_the_ending": 1, "outer_planes_before_relaxing": "Si₂, Si at 0.7 Å, Ta₂ at 1.4 Å, Si at 2.2 Å", "on_the_relaxed_bare_face": "each element's outermost atom lies at a depth of 0.0 Å for Si and 1.2 Å for Ta", "bare_work_function_eV": 4.47}, "film": {"formula": "TbMg", "space_group": "Pm-3m", "lattice_lengths_A": [3.788, 3.788, 3.788], "face": "(110)", "cells_in_the_ending": 1, "outer_planes_before_relaxing": "TbMg, TbMg at 2.7 Å", "on_the_relaxed_bare_face": "each element's outermost atom lies at a depth of 0.0 Å for Mg and 0.2 Å for Tb", "note": "The lattice lengths are the unstrained crystal's, and the bare levels the strained film's.", "bare_work_function_eV": 3.64}, "fit": "3 cells of TbMg(110) on 2 of TaSi₂(10-10), with [1-11] along [0001], in 62.5 Å² and 84 atoms; the film is strained by +2.7% and −0.1% in the plane and −0.6% along its normal", "values": {"work_of_separation_J_per_m2": 3.25, "shortest_distance_across_A": 2.63, "contact_potential_eV": -0.84}, "standard_errors": {}, "definitions": {"work_of_separation_J_per_m2": "The energy to part the interface into two relaxed slabs, with the film still strained.", "shortest_distance_across_A": "The shortest distance between an atom of the substrate and one of the film.", "contact_potential_eV": "The film's work function less the substrate's, on the bare faces that join."}, "search": ["the learned potential PET-MAD, with D3's dispersion, relaxed 32 placings of 2 pairs of endings, and has a work of separation of 3.22 J/m² for this one", "TaSi₂ ends, before relaxing and in one cell of its face, in Si₂, Si at 0.7 Å, Ta₂ at 1.4 Å, Si at 2.2 Å", "TbMg ends, before relaxing and in one cell of its face, in TbMg, TbMg at 2.7 Å", "the potential has no spin, and was given Y in place of Tb"], "other_endings": ["in the same DFT with TaSi₂ ending in Ta, Si₂ at 0.7 Å, Si at 1.3 Å, Ta₂ at 2.1 Å, which ranks 0.27 J/m² behind: contact potential −0.20 eV and work of separation 2.99 J/m², with a bare work function of 3.84 eV for TaSi₂ and Mg–Si nearest across (its joined cell's furthest atom, of Mg, moved 1.16 Å; less sure, for a slab that may have changed form)"], "bonding": "shortest distance across 2.63 Å (Mg–Si, the film's atom first); contacts within 1.17 times their covalent radii and 0.7 Å of both atoms' shortest: Mg–Si 9.6 per nm² at 2.63–2.84 Å, Tb–Si 20.8 per nm² at 2.80–3.45 Å, Tb–Ta 3.2 per nm² at 3.26 Å", "structure": {"cell_A": [[0.0, 6.553, 0.0], [-9.534, 0.0, 0.0], [0.0, 0.0, 38.4]], "symbols": "Ta Si Si Si Ta Ta Si Si Si Ta Si Si Si Ta Ta Si Si Si Ta Si Si Si Ta Ta Si Si Si Ta Si Si Si Ta Ta Si Si Si Ta Si Si Si Ta Ta Si Si Si Ta Si Si Si Ta Ta Si Si Si Tb Mg Tb Mg Tb Mg Tb Mg Tb Mg Tb Mg Tb Mg Tb Mg Tb Mg Tb Mg Tb Mg Tb Mg Tb Mg Tb Mg Tb Mg", "substrate_atoms": 54, "positions_from_the_learned_potential_A": [[-2.38, 4.37, 7.24], [-1.28, 0.06, 7.54], [-3.47, 2.12, 7.55], [-9.53, 4.37, 8.19], [-3.57, 6.54, 9.0], [-1.2, 2.2, 9.0], [-2.38, 4.37, 9.82], [-3.54, 2.19, 10.37], [-1.23, 6.55, 10.37], [-4.77, 4.37, 11.08], [-3.52, 0.0, 11.7], [-1.25, 2.18, 11.7], [-2.38, 4.37, 12.35], [-1.19, 0.0, 13.1], [-3.58, 2.18, 13.1], [-4.77, 4.37, 13.87], [-1.14, 2.2, 14.5], [-3.63, 6.55, 14.46], [-2.37, 4.37, 15.18], [-1.09, 0.01, 15.78], [-3.65, 2.2, 15.77], [-0.0, 4.37, 16.57], [-3.52, 6.54, 17.07], [-1.25, 2.21, 17.23], [-2.49, 4.35, 18.11], [-3.86, 2.15, 18.49], [-1.11, 6.44, 18.36], [-7.15, 4.37, 7.24], [-6.05, 0.06, 7.54], [-8.24, 2.12, 7.55], [-4.77, 4.37, 8.19], [-8.33, 6.54, 9.0], [-5.97, 2.2, 9.0], [-7.15, 4.37, 9.82], [-8.3, 2.19, 10.37], [-6.0, 6.55, 10.37], [-0.0, 4.37, 11.08], [-8.28, 0.0, 11.7], [-6.02, 2.18, 11.7], [-7.15, 4.37, 12.35], [-5.96, 0.0, 13.1], [-8.34, 2.18, 13.1], [-9.53, 4.37, 13.88], [-5.91, 2.19, 14.46], [-8.39, 6.54, 14.5], [-7.16, 4.37, 15.18], [-5.88, 6.53, 15.77], [-8.45, 2.18, 15.79], [-4.77, 4.37, 16.48], [-8.28, 6.52, 17.23], [-6.01, 2.19, 17.07], [-7.04, 4.38, 18.11], [-8.42, 2.3, 18.36], [-5.68, 0.02, 18.48], [-9.52, 4.39, 31.0], [-9.52, 1.11, 31.16], [-7.93, 0.02, 28.52], [-1.57, 5.48, 28.43], [-9.52, 4.39, 25.81], [-9.52, 1.11, 25.81], [-7.94, 0.1, 23.26], [-1.5, 5.36, 22.97], [-9.53, 4.37, 19.87], [-9.53, 1.09, 20.52], [-3.17, 0.02, 31.0], [-3.16, 3.3, 31.16], [-1.57, 2.2, 28.52], [-4.75, 1.11, 28.43], [-3.16, 0.02, 25.81], [-3.16, 3.3, 25.81], [-1.56, 2.1, 23.26], [-4.75, 1.11, 23.07], [-3.26, 6.44, 20.29], [-3.01, 3.23, 20.72], [-6.34, 2.2, 31.0], [-6.34, 5.48, 31.16], [-4.75, 4.39, 28.52], [-7.93, 3.3, 28.43], [-6.34, 2.2, 25.81], [-6.34, 5.48, 25.81], [-4.77, 4.38, 23.24], [-8.01, 3.39, 22.97], [-6.28, 2.29, 20.29], [-6.52, 5.5, 20.71]], "relaxed_positions_A": [[-2.38, 4.37, 7.24], [-1.28, 0.06, 7.54], [-3.47, 2.12, 7.55], [-9.53, 4.37, 8.19], [-3.57, 6.54, 9.0], [-1.2, 2.2, 9.0], [-2.38, 4.37, 9.82], [-3.54, 2.19, 10.37], [-1.23, 6.55, 10.37], [-4.77, 4.37, 11.08], [-3.52, 0.0, 11.7], [-1.25, 2.18, 11.7], [-2.38, 4.37, 12.35], [-1.19, 0.0, 13.1], [-3.58, 2.18, 13.1], [-4.77, 4.37, 13.88], [-1.15, 2.18, 14.54], [-3.62, 6.55, 14.49], [-2.38, 4.37, 15.19], [-1.09, -0.02, 15.85], [-3.66, 2.22, 15.84], [0.0, 4.37, 16.57], [-3.48, 6.53, 17.11], [-1.29, 2.2, 17.28], [-2.49, 4.37, 18.23], [-3.94, 2.14, 18.56], [-1.07, 6.45, 18.48], [-7.15, 4.37, 7.24], [-6.05, 0.06, 7.54], [-8.24, 2.12, 7.55], [-4.77, 4.37, 8.19], [-8.33, 6.54, 9.0], [-5.97, 2.2, 9.0], [-7.15, 4.37, 9.82], [-8.3, 2.19, 10.37], [-6.0, 6.55, 10.37], [-0.0, 4.37, 11.08], [-8.28, 0.0, 11.7], [-6.02, 2.18, 11.7], [-7.15, 4.37, 12.35], [-5.96, 0.0, 13.1], [-8.34, 2.18, 13.1], [-9.53, 4.37, 13.89], [-5.91, 2.19, 14.49], [-8.39, 6.56, 14.54], [-7.16, 4.37, 15.18], [-5.87, 6.51, 15.84], [-8.45, 2.2, 15.85], [-4.77, 4.37, 16.5], [-8.24, 6.53, 17.28], [-6.05, 2.2, 17.11], [-7.04, 4.36, 18.23], [-8.47, 2.28, 18.48], [-5.59, 0.04, 18.56], [-9.53, 4.38, 31.12], [-9.53, 1.11, 31.29], [-7.94, 0.01, 28.64], [-1.58, 5.48, 28.55], [-9.52, 4.38, 25.93], [-9.52, 1.1, 25.93], [-7.95, 0.08, 23.39], [-1.51, 5.38, 23.11], [-9.53, 4.37, 20.02], [-9.53, 1.09, 20.65], [-3.17, 0.01, 31.12], [-3.17, 3.29, 31.29], [-1.58, 2.2, 28.64], [-4.76, 1.11, 28.55], [-3.17, 0.01, 25.93], [-3.17, 3.29, 25.93], [-1.56, 2.13, 23.39], [-4.76, 1.1, 23.2], [-3.2, 6.5, 20.36], [-3.07, 3.25, 20.78], [-6.35, 2.2, 31.12], [-6.35, 5.47, 31.29], [-4.76, 4.38, 28.64], [-7.93, 3.29, 28.55], [-6.35, 2.2, 25.93], [-6.35, 5.47, 25.93], [-4.76, 4.38, 23.36], [-8.0, 3.38, 23.11], [-6.34, 2.23, 20.36], [-6.46, 5.48, 20.78]], "largest_force_eV_per_A": 0.033}, "run_times": ["structure search with the learned potential PET-MAD and D3 (84 atoms): 186 s on 16 vCPUs (AMD EPYC).", "r²SCAN+rVV10 relaxation of a slab in our DFT code, 5 runs (30 to 84 atoms): 38 to 259 s each on 16 vCPUs (Intel Xeon).", "r²SCAN+rVV10 single point of a slab in our DFT code, 5 runs (30 to 84 atoms): 73 to 273 s each on 16 vCPUs (Intel Xeon)."]}